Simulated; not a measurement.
{"film": "amorphous In–Ga–Zn oxide (In:Ga:Zn = 3:2:1)", "defect": "one Cl in place of an O", "method": "Plane-wave PAW DFT in our DFT code, at the one k-point (¼, ¼, ¼) and at the film's own fixed lattice. r²SCAN found the structures, with the middle of a smooth cutoff at 330 eV in the searches and then at 540 eV. HSE06, DD-PBE0 and HISS are single points at those structures, at 510 eV. DD-PBE0 has 1/ε∞ = 0.267 of exact exchange, by the film's calculated ε∞, and HISS is a double range-separated hybrid. An even number of electrons was relaxed without spin, and then tested for a lower magnetic state in r²SCAN, but not in the hybrids. \"HSE06, relaxed\" is no single point, but has each structure converged again in HSE06. At each charge DFT relaxed starting structures about the site. Where a first round of those gave a form of the wanted sort, with an even number of electrons, a learned potential proposed more. The lowest form of that sort was taken, which needn't be the lowest in the cell. Where hops were searched, it then settled, step by step, into any lower minimum that it reaches with its charge kept, either over less than 0.2 eV or, if that minimum is no hop away, by a way no higher than its lowest hop. The film wasn't annealed about it. At +1 it's the ion Cl⁻ at the chosen O's site, or within 2.5 Å of it. At −1, r²SCAN searched for a form that traps two further electrons on metals, of which one lies within 4.2 Å of that site or of the ion. Where there is none, or the level (+1/−1) lies over the conduction edge, it's a shallow donor as far as this search shows, and any such trap is at most metastable. Its starts had the ion at or beside its site, so that form and level are for an ion that has had no time to diffuse away. Parting into a neutral vacancy and a distant ion is often lower, and is estimated apart, where both were calculated. That adds the vacancy's formation energy to that of the added ion that is its cell's lowest in r²SCAN, with no interaction or barrier. Charge 0 wasn't searched, since all three traps of one electron that we tested gave it to the band in a larger cell. A formation energy has the Fermi level at the same method's conduction edge, counts Cl from ½Cl₂ and O from ½O₂ at rest, and has Kumagai and Oba's correction for a charge's images. A level (q/q′) is the Fermi level at which those charges' lowest forms tie. Unless they say otherwise, levels are counted from the same method's conduction edge in the perfect cell, with its atoms at rest, so a positive one is in the band. The valence edge is that cell's highest filled level, and a level under it means that the holes would rather be in the band. Two charges' forms may lie at different places, and what is calculated from both then includes the energy of that move. A site that has no such form, as one that traps nothing, has no value. Two sites that lead to one form count once. Each quantity is over the sites that have it in all the methods shown, if there are at least four, and a method that lacks over a fifth of its sites isn't shown. Any groups are by the metals about the defect's anion, or for a level or a filling about the O that was taken out.", "film's_making": "The film is modelled by 8 cubic, periodic and stoichiometric cells of 174 atoms, with no surface and no hydrogen of their own. A learned potential cooled each from a melt, at 10 K/ps from 1,900 to 700 K, at no pressure. r²SCAN relaxed the cells to zero pressure, though a cube keeps a shear stress of about 1 GPa, and aged them: it put a vacancy (neutral, and +2) or a proton at each O, or a hydride beside each metal atom, relaxed, undid that and relaxed again, and kept any form that was over 0.04 eV lower with no O–O or metal–metal bond. A wider search can still find lower ones. A sputtered or ALD film isn't made so, and its structure may differ.", "known_errors": {"levels": "At 30 sites of ten such defects in three compositions, r²SCAN's search was repeated with up to twice the starts and other random shakes. Of their 55 forms, 51 kept their energy within 0.05 eV. The other four differed by 0.3 to 0.5 eV (20 to 35% of r²SCAN's mean gap), two each way, so a search can miss a lower form. The two that fell were among the five traps beside F or Cl, so the level (+1/−1) may well be too high, there by 0.15 eV. In cells four times as large, relaxed again in r²SCAN at the lower cutoff and with no new search, 55 formation energies moved by 0.13 eV, and 39 levels by 0.12 (root mean squares; both about 9% of that gap). Those of charged added O, of two holes and of two trapped electrons moved by up to 0.5. At the same structures, 16 r²SCAN levels differed in VASP by 0.04 eV, and 47 formation energies by 0.08 (root mean squares; 3 and 6% of that gap). At 15 sites this defect's formation energy at +1 was higher there, by 0.13 eV (9%) on average, for a reason that we haven't traced. From each method's conduction edge, 27 two-electron levels of added O, and of N, F or Cl in an O's place, lay on average 0.60 eV higher in r²SCAN than in the RPA with G₀W₀'s edge, and 0.42 higher in HSE06 (20 and 14% of G₀W₀'s gap). DD-PBE0's and HISS's differed from the RPA's by 2 and 4% of it (root mean squares)."}, "lab_check": {"levels": "No energy or level of this defect in an amorphous film was compared with a measurement, so those and their trends with composition are unchecked. In crystals, the enthalpies of making ZnCl₂, GaCl₃ and InCl₃ from their metals' oxides and Cl₂, with O₂ given off, were compared with measured ones, at 298 K and with r²SCAN's harmonic modes. HSE06's were 0.06 eV off for each Cl (a root mean square; 25% of these small enthalpies), within our bar of 0.2 eV, r²SCAN's 28%, DD-PBE0's 24% and HISS's 9%. HSE06's changes between metals were off by 12% of the measured changes, within our bar of 50%. None has dispersion, which would lower these open crystals, so errors may cancel there. HSE06's gap of amorphous InGaZnO₄ is 21% under measured ones, and DD-PBE0's and HISS's are 8 to 9% over."}, "density_g/cm³": 6.15, "sites": "8 in 8 cells, each an O that was chosen at random, apart from its cell's others", "of_which_had_their_hops_searched,_and_so_could_settle_lower": 8, "mean_gap_eV": {"r²SCAN": 1.33, "HSE06": 2.41, "DD-PBE0": 3.27, "HISS": 3.34, "HSE06, relaxed": 2.49}, "sites_with_a_form_from_r²SCAN's_search,_by_charge": {"+1": 8, "−1": 8}, "sites_with_both_even_charges,_by_the_stablest_at_the_conduction_edge": {"r²SCAN": {"+1": 8}, "HSE06": {"+1": 8}, "DD-PBE0": {"+1": 8}, "HISS": {"+1": 8}, "HSE06, relaxed": {"+1": 8}}, "the level (+1/−1) from the conduction edge, in eV": {"sites": 8, "mean": {"r²SCAN": 1.16, "HSE06": 1.0, "DD-PBE0": 0.65, "HISS": 0.75, "HSE06, relaxed": 0.95}, "standard_deviation": {"r²SCAN": 0.3, "HSE06": 0.28, "DD-PBE0": 0.27, "HISS": 0.26, "HSE06, relaxed": 0.27}, "least": {"r²SCAN": 0.74, "HSE06": 0.61, "DD-PBE0": 0.25, "HISS": 0.29, "HSE06, relaxed": 0.58}, "most": {"r²SCAN": 1.55, "HSE06": 1.32, "DD-PBE0": 0.95, "HISS": 1.06, "HSE06, relaxed": 1.26}, "note": "At 5 of the 8 the trap is shallow in r²SCAN, and a larger cell may not hold it."}, "the formation energy at charge +1, in eV": {"sites": 8, "mean": {"r²SCAN": 1.43, "HSE06": 1.65, "DD-PBE0": 1.99, "HISS": 1.99, "HSE06, relaxed": 1.7}, "standard_deviation": {"r²SCAN": 0.5, "HSE06": 0.5, "DD-PBE0": 0.52, "HISS": 0.6, "HSE06, relaxed": 0.51}, "least": {"r²SCAN": 0.71, "HSE06": 0.99, "DD-PBE0": 1.3, "HISS": 1.11, "HSE06, relaxed": 1.02}, "most": {"r²SCAN": 1.96, "HSE06": 2.16, "DD-PBE0": 2.51, "HISS": 2.6, "HSE06, relaxed": 2.2}}, "the formation energy at charge −1, in eV": {"sites": 8, "mean": {"r²SCAN": 3.74, "HSE06": 3.65, "DD-PBE0": 3.28, "HISS": 3.49, "HSE06, relaxed": 3.6}, "standard_deviation": {"r²SCAN": 0.81, "HSE06": 0.78, "DD-PBE0": 0.77, "HISS": 0.75, "HSE06, relaxed": 0.77}, "least": {"r²SCAN": 2.3, "HSE06": 2.33, "DD-PBE0": 2.0, "HISS": 2.41, "HSE06, relaxed": 2.27}, "most": {"r²SCAN": 4.76, "HSE06": 4.57, "DD-PBE0": 4.2, "HISS": 4.36, "HSE06, relaxed": 4.52}, "note": "At 5 of the 8 the trap is shallow in r²SCAN, and a larger cell may not hold it."}, "the Fermi level at which the ion at charge +1 would take two electrons and part into a neutral vacancy and a distant ion, from the conduction edge, in eV": {"sites": 8, "mean": {"r²SCAN": 0.87, "HSE06": 0.73, "DD-PBE0": 0.38, "HISS": 0.5, "HSE06, relaxed": 0.67}, "standard_deviation": {"r²SCAN": 0.29, "HSE06": 0.3, "DD-PBE0": 0.3, "HISS": 0.33, "HSE06, relaxed": 0.3}, "least": {"r²SCAN": 0.45, "HSE06": 0.25, "DD-PBE0": -0.1, "HISS": -0.03, "HSE06, relaxed": 0.19}, "most": {"r²SCAN": 1.2, "HSE06": 1.06, "DD-PBE0": 0.71, "HISS": 0.88, "HSE06, relaxed": 1.0}, "note": "At 1 of the 8 the vacancy is shallow in r²SCAN."}, "the energy of filling the same site's vacancy from ½Cl₂, from charge 0 to +1, with electrons at the conduction edge, in eV": {"sites": 7, "mean": {"r²SCAN": -2.42, "HSE06": -2.02, "DD-PBE0": -1.73, "HISS": -2.14, "HSE06, relaxed": -1.96}, "standard_deviation": {"r²SCAN": 0.65, "HSE06": 0.65, "DD-PBE0": 0.66, "HISS": 0.71, "HSE06, relaxed": 0.65}, "least": {"r²SCAN": -3.43, "HSE06": -3.09, "DD-PBE0": -2.81, "HISS": -3.34, "HSE06, relaxed": -3.02}, "most": {"r²SCAN": -1.78, "HSE06": -1.47, "DD-PBE0": -1.18, "HISS": -1.63, "HSE06, relaxed": -1.42}}, "the energy of filling the same site's vacancy from ½Cl₂, from charge +2 to +1, with electrons at the conduction edge, in eV": {"sites": 7, "mean": {"r²SCAN": -2.03, "HSE06": -1.95, "DD-PBE0": -2.38, "HISS": -2.67, "HSE06, relaxed": -1.98}, "standard_deviation": {"r²SCAN": 0.55, "HSE06": 0.53, "DD-PBE0": 0.53, "HISS": 0.55, "HSE06, relaxed": 0.53}, "least": {"r²SCAN": -2.88, "HSE06": -2.8, "DD-PBE0": -3.22, "HISS": -3.57, "HSE06, relaxed": -2.83}, "most": {"r²SCAN": -1.38, "HSE06": -1.43, "DD-PBE0": -1.85, "HISS": -2.08, "HSE06, relaxed": -1.47}}}